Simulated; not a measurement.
{"formula": "FrLi5(BO3)2", "space_group": "C2/c", "property": "electric field gradients and quadrupole couplings", "method": {"name": "r²SCAN", "program": "dft", "known_error": "In our tests on 74 crystals, 83 quadrupole couplings of various elements lay typically 10% from the measured ones, and within 25% four times in five, though small ones can be far off."}, "notes": ["The gradients are for atoms at rest. Vzz is the tensor's principal value of largest size. A coupling is the size of eQVzz/h, for the isotope's tabulated quadrupole moment Q (Stone, IAEA, INDC(NDS)-0833, 2021). A site's number counts its element's sites in the structure's order.", "We haven't compared a gradient at Fr with measurement, so the known error doesn't cover it.", "The values leave out spin–orbit coupling.", "The remaining notes are on the crystal's structure and ground state.", "Nearly all the compounds of Fr from which the hull is built are copies of like elements' compounds, so a missing competing phase is likelier than usual.", "The gap in r²SCAN is typically 20 to 30% too narrow, by our tests."], "caution": "Some of these results are doubtful; see the notes after them.", "values": {"sites": {"Fr": {"Vzz_1e21_V_per_m2": -18.9, "asymmetry": 0.99}, "Li1": {"Vzz_1e21_V_per_m2": 0.46, "asymmetry": 0.19, "isotope": "7Li", "quadrupole_coupling_size_MHz": 0.443, "highest_NQR_line_MHz": 0.223}, "Li2": {"Vzz_1e21_V_per_m2": -0.158, "asymmetry": 0.14, "isotope": "7Li", "quadrupole_coupling_size_MHz": 0.152, "highest_NQR_line_MHz": 0.076}, "Li3": {"Vzz_1e21_V_per_m2": 0.139, "asymmetry": 0.56, "isotope": "7Li", "quadrupole_coupling_size_MHz": 0.134, "highest_NQR_line_MHz": 0.071}, "B": {"Vzz_1e21_V_per_m2": 2.66, "asymmetry": 0.12, "Vzz_axis": "at 90° to its shortest bond (to O)", "isotope": "11B", "quadrupole_coupling_size_MHz": 2.61, "highest_NQR_line_MHz": 1.31}, "O1": {"Vzz_1e21_V_per_m2": -5.52, "asymmetry": 0.89, "isotope": "17O", "quadrupole_coupling_size_MHz": 3.42, "highest_NQR_line_MHz": 0.921}, "O2": {"Vzz_1e21_V_per_m2": -6.0, "asymmetry": 0.65, "isotope": "17O", "quadrupole_coupling_size_MHz": 3.71, "highest_NQR_line_MHz": 1.04}, "O3": {"Vzz_1e21_V_per_m2": -6.01, "asymmetry": 0.59, "isotope": "17O", "quadrupole_coupling_size_MHz": 3.72, "highest_NQR_line_MHz": 1.05}}}, "structure": {"cell": {"a": 11.862, "b": 9.326, "c": 8.246, "beta": 133.43}, "sites": [["Fr", "4e", 0, 0.3038, 0.25], ["Li", "4a", 0, 0, 0], ["Li", "8f", 0.1015, 0.3666, 0.7319], ["Li", "8f", 0.1125, 0.1808, 0.9576], ["B", "8f", 0.2404, 0.0719, 0.8124], ["O", "8f", 0.108, 0.1525, 0.7174], ["O", "8f", 0.1179, 0.3864, 0.9893], ["O", "8f", 0.2207, 0.0492, 0.1984]], "relaxed_in": "r²SCAN", "starting_structure": "a guess, made by putting other elements into another crystal's structure, with its cell estimated from like compounds, by learned potentials and a fit to DFT's volumes"}, "ground_state": {"method": "r²SCAN", "program": "dft", "energy_above_hull_meV_per_atom": 0, "magnetic_order": "none"}, "notes_on_the_results": {"notes": ["Among the atoms of B, Vzz lies along 2 different directions.", "By Löwdin's projections, B's p orbital along the axis of Vzz holds 0.60 electrons, and the two across it 0.65 each on average. These counts move charge from anions to cations, so they compare only between sites with like neighbours, and to about 0.03 electron. In our tests an imbalance of under 0.2 electron followed the gradient poorly.", "Where the asymmetry is near 1, Vzz's sign and axis say little."]}, "run_times": {"this_property": ["r²SCAN single point with electric field gradients (28 atoms, 5×5×5 k-mesh): 18 s on 16 vCPUs (Intel Xeon).", "r²SCAN single point (28 atoms, 5×5×5 k-mesh): 19 s on 16 vCPUs (Intel Xeon).", "Together these used 9.9 vCPU-minutes."]}}